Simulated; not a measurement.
{"formula": "Sr3Mn2O6", "space_group": "I4/mmm", "property": "band gap and magnetic moments under pressure", "method": {"name": "r²SCAN+U (U = 1.7 eV on Mn), from cells of slightly less and more volume with the shape and atoms relaxed, at 0 K", "program": "dft", "known_error": "In our tests of r²SCAN on nine mostly stiff crystals without moments, the gap's dE/d ln V was on average 1.0 eV from the measured one and its dE/dP 7 meV per GPa, though a soft crystal's error per GPa can be many times that, and those tests say nothing of a magnet's slopes."}, "notes": ["The remaining notes are on the crystal's structure and ground state.", "In our tests on oxides, the gap in r²SCAN with a U missed measured ones by 0.5 eV on average, and was about as often too wide as too narrow.", "r²SCAN+U can choose the wrong magnetic order, or give one to a crystal that really has none."], "caution": "Some of these results are doubtful; see the notes after them.", "structure": {"cell": {"a": 3.807, "c": 20.427}, "sites": [["Sr", "2a", 0, 0, 0], ["Sr", "4e", 0, 0, 0.1843], ["Mn", "4e", 0, 0, 0.4029], ["O", "4e", 0, 0, 0.3045], ["O", "8g", 0, 0.5, 0.0839]], "relaxed_in": "r²SCAN+U (U = 1.7 eV on Mn)", "starting_structure": "a calculated one from the Alexandria database"}, "values": {"gap_slope_with_pressure_meV_per_GPa": null, "gap_slope_with_log_volume_eV": null, "least_direct_gap_slope_with_log_volume_eV": -0.38, "log_moment_slope_with_log_volume": 0.26, "hydrostatic_bulk_modulus_GPa": 126}, "ground_state": {"method": "r²SCAN+U", "program": "dft", "energy_above_hull_meV_per_atom": 27, "band_gap_eV": 1.2, "magnetic_order": "antiferromagnetic"}, "notes_on_the_results": {"notes": ["With 2% less and more volume (steps of 0.02 in ln V), and the shape and atoms relaxed, in the same magnetic order, the pressure changes by +2.62 and −2.40 GPa, which is a bulk modulus of 126 GPa. Each 1% of volume changes a by 0.27% and c by 0.46%.", "The r²SCAN+U gap changes by +16 meV when squeezed and by −24 meV when stretched. Those make no single slope, as the top of the valence bands moves to another k-point when squeezed. The squeezed side alone gives a dE/d ln V of −0.79 eV and the stretched side −1.21, and neither counts as a result.", "The least direct gap changes by +6 meV when squeezed and by −10 meV when stretched, so its dE/d ln V is −0.38 eV and its dE/dP is 3.1 meV per GPa.", "The integral of the spin density's size, which is 0.72 μB per atom, changes by −0.53% when squeezed and by +0.53% when stretched, so d ln m/d ln V is 0.26.", "A slope of under 1 eV in the volume is within the method's error, so even its sign is unsure.", "The remaining notes are on the crystal's structure and ground state.", "Another structure of this formula, one built by analogy with a form of Sr₃Co₂O₆, in space group R-3c, lies 23 meV per atom below the crystal.", "In rougher runs, whose k-points may differ, another magnetic order lies only 1.7 meV per Mn above the one that is given, and has a gap in r²SCAN+U that is about 0.8 eV narrower."]}, "run_times": {"this_property": ["r²SCAN+U relaxation in a fixed cell, 6 runs (22 atoms, 128 k-points, spin-polarised): from 17 s (3 steps) to 68 s (5 steps) on 16 vCPUs, summing to 3.5 min.", "r²SCAN+U single point with band energies, 3 runs (22 atoms, 128 k-points, bands at 29 k-points, spin-polarised): 16 to 17 s each on 16 vCPUs (AMD EPYC), summing to 50 s.", "Together these used 69 vCPU-minutes."]}}